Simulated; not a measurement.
{"formula": "NH4AsO2", "space_group": "P2_1/c", "property": "electric field gradients and quadrupole couplings", "method": {"name": "r²SCAN+rVV10", "program": "dft", "known_error": "In our tests on 74 crystals, 83 quadrupole couplings of various elements lay typically 10% from the measured ones, and within 25% four times in five, though small ones can be far off."}, "notes": ["The gradients are for atoms at rest. Vzz is the tensor's principal value of largest size. A coupling is the size of eQVzz/h, for the isotope's tabulated quadrupole moment Q (Stone, IAEA, INDC(NDS)-0833, 2021). A site's number counts its element's sites in the structure's order.", "Our tests had no ²H, and no ¹⁴N in a molecule. Where water or a CH₃, NH₃ or NH₄ group turns, a measured coupling is an average, and can be far smaller.", "The remaining notes are on the crystal's structure and ground state.", "The gap in r²SCAN+rVV10 is typically 20 to 30% too narrow, by our tests."], "values": {"sites": {"N": {"Vzz_1e21_V_per_m2": 0.63, "asymmetry": 0.58, "isotope": "14N", "quadrupole_coupling_size_MHz": 0.31, "highest_NQR_line_MHz": 0.277}, "H1": {"Vzz_1e21_V_per_m2": 2.54, "asymmetry": 0.02, "isotope": "2H", "quadrupole_coupling_size_MHz": 0.175, "highest_NQR_line_MHz": 0.132}, "H2": {"Vzz_1e21_V_per_m2": 2.27, "asymmetry": 0.04, "isotope": "2H", "quadrupole_coupling_size_MHz": 0.157, "highest_NQR_line_MHz": 0.119}, "H3": {"Vzz_1e21_V_per_m2": 2.21, "asymmetry": 0.03, "isotope": "2H", "quadrupole_coupling_size_MHz": 0.153, "highest_NQR_line_MHz": 0.116}, "H4": {"Vzz_1e21_V_per_m2": 2.65, "asymmetry": 0.02, "isotope": "2H", "quadrupole_coupling_size_MHz": 0.183, "highest_NQR_line_MHz": 0.138}, "As": {"Vzz_1e21_V_per_m2": -29.6, "asymmetry": 0.37, "Vzz_axis": "at 43° to its shortest bond (to O)", "isotope": "75As", "quadrupole_coupling_size_MHz": 222, "highest_NQR_line_MHz": 114}, "O1": {"Vzz_1e21_V_per_m2": 8.96, "asymmetry": 0.16, "isotope": "17O", "quadrupole_coupling_size_MHz": 5.55, "highest_NQR_line_MHz": 1.66}, "O2": {"Vzz_1e21_V_per_m2": 12.0, "asymmetry": 0.66, "isotope": "17O", "quadrupole_coupling_size_MHz": 7.4, "highest_NQR_line_MHz": 2.07}}}, "structure": {"cell": {"a": 5.129, "b": 4.746, "c": 12.138, "beta": 87.51}, "sites": [["N", "4e", 0.2475, 0.2456, 0.4955], ["H", "4e", 0.0922, 0.251, 0.9433], ["H", "4e", 0.2395, 0.063, 0.5438], ["H", "4e", 0.2382, 0.0772, 0.0471], ["H", "4e", 0.422, 0.2502, 0.9493], ["As", "4e", 0.2835, 0.7236, 0.2491], ["O", "4e", 0.2346, 0.7428, 0.6099], ["O", "4e", 0.3823, 0.144, 0.7497]], "relaxed_in": "r²SCAN+rVV10", "starting_structure": "a measured one from the Crystallography Open Database"}, "ground_state": {"method": "r²SCAN+rVV10", "program": "dft", "energy_above_hull_meV_per_atom": 0, "magnetic_order": "none"}, "notes_on_the_results": {"notes": ["By Löwdin's projections, As's p orbital along the axis of Vzz holds 1.02 electrons, and the two across it 0.60 each on average. These counts move charge from anions to cations, so they compare only between sites with like neighbours, and to about 0.03 electron. In our tests such counts followed large changes of a gradient, but not always those of about 10%.", "The remaining notes are on the crystal's structure and ground state.", "Its volume ends 6% smaller than in the measured structure from which it began. The calculation leaves out thermal and zero-point expansion."]}, "run_times": {"this_property": ["r²SCAN+rVV10 single point with electric field gradients (32 atoms, 128 k-points): 9 s on 16 vCPUs (AMD EPYC).", "r²SCAN+rVV10 single point (32 atoms, 128 k-points): 16 s on 16 vCPUs (AMD EPYC).", "Together these used 6.7 vCPU-minutes."]}}